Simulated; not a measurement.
{"formula": "Ti3PN", "space_group": "Cmcm", "property": "optical response and colour of a metal", "method": {"name": "r²SCAN", "program": "dft", "known_error": "In our tests on 21 metals, its reflectance near 633 nm missed the measured one by 4 percentage points in the median, but by 19 to 28 in copper, TiN and AuAl₂, and in an earlier test by 38 in VN."}, "notes": ["The spectrum is that of independent particles, without local fields or spin–orbit coupling. The free electrons' damping isn't calculated, but taken as 0.1 eV. The transitions between bands are smeared by 0.1 eV, and their lifetimes, which would smooth peaks and dips, are left out.", "A reflectance is a flat surface's at normal incidence, and the colour is that of its mirror reflection in daylight. They and ε are means over polarisations. The film is free-standing and has that mean ε, and the sunlight is AM1.5G. The sphere is far smaller than the wavelength, and a value for a range is a mean over photon energy.", "The lowest plasmon is taken as the first energy at which ε₁ rises through zero with an ε₂ under 2, or under 5 if that zero is sharp. The strongest peak of energy loss can lie far higher."], "values": {"unscreened_plasma_energy_of_free_electrons_eV": 3.06, "least_unscreened_plasma_energy_over_polarisations_eV": 2.25, "polarisation_of_plasmon_and_onset": "along c", "lowest_plasmon_eV": 7.25, "interband_onset_eV": null, "reflectance_percent": {"450 nm": 49, "550 nm": 55, "633 nm": 58, "650 nm": 57}, "permittivity_at_633_nm": {"ε1": -2.2, "ε2": 23}, "interband_ε2": {"0.5 eV": 59, "0.75 eV": 50, "1 eV": 42, "1.25 eV": 33, "1.5 eV": 30, "2 eV": 22, "3 eV": 12, "5 eV": 10}, "plasmonic_quality_−ε1/ε2_at_633_nm": 0.1, "colour_CIELAB": {"L*": 79, "a*": 0, "b*": 6, "C*": 6}, "sunlight_absorbed_by_an_opaque_piece_percent": 42, "daylight_through_a_10_nm_film_percent": 24, "width_of_hyperbolic_range_eV": 0.0, "absorption_of_a_small_sphere_in_water_um2_per_um3": {"400 to 700 nm": 17, "700 to 1350 nm": 4.5}, "mean_interband_ε2_from_800_to_2500_nm": 42}, "structure": {"cell": {"a": 3.195, "b": 10.114, "c": 7.788}, "sites": [["Ti", "4c", 0, 0.0592, 0.25], ["Ti", "8f", 0, 0.366, 0.0545], ["P", "4c", 0, 0.7441, 0.25], ["N", "4a", 0, 0, 0]], "relaxed_in": "r²SCAN", "starting_structure": "a calculated one, made by putting other elements into a structure from the Materials Project or the Crystallography Open Database and relaxing it with the learned potential PET-OMat"}, "ground_state": {"method": "r²SCAN", "program": "dft", "energy_above_hull_meV_per_atom": 0, "magnetic_order": "none"}, "notes_on_the_results": {"notes": ["The free electrons' plasma energy is 3.06 eV (3.3 along a, 2.3 along b and 3.5 along c). The plasmon is given for light polarised along c, where the crystal conducts best. That polarisation's ε₁ first rises through zero at 0.78 eV, but with an ε₂ of 43 that is too damped to count as a plasmon. The lowest zero that is sharp, or has little loss, is the plasmon at 7.25 eV. By axis, the lowest plasmons are: none under 8 eV (a zero at 0.53 eV is too damped) along a, 7.25 eV (a zero at 0.20 eV is too damped) along b and 7.25 eV (a zero at 0.78 eV is too damped) along c.", "Up to 8 eV, the mean ε₂ of the transitions between bands has a local peak of 12 at 5.3 eV. For light polarised along c, the ε₂ of the transitions between bands is already over 1 at 0.3 eV, the lowest energy that is looked at, so no onset is given. A clear window, in which it stays under 1 just above the plasmon, is looked for only where the plasmon lies under 5 eV.", "Between 0.5 and 5 eV, a small sphere of it in water absorbs with its most prominent peak at 3.64 eV, where its cross-section for each volume is 39 μm² per μm³ and ε is −0.24 + 6.6i for the polarisation that absorbs most. The sphere's plasmon needs ε₁ near −3.5 and a small ε₂.", "From 5.60 eV to 6.46 eV, ε₁ is negative for one polarisation and positive for another, and that is the widest of several such stretches. But to count as hyperbolic it has to be larger in size than ε₂ in both, and no such range is 0.05 eV wide. Within that stretch it comes nearest at 5.90 eV, where ε is 0.94 + 7.7i along a, −0.97 + 8.0i along b and −0.32 + 8.7i along c."]}, "run_times": {"this_property": ["r²SCAN single point with independent-particle optics (10 atoms, 576 k-points, 71 empty bands, k·p interpolation between the k-points): 29 min on 4 vCPUs (AMD EPYC)."]}}